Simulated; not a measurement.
{"material": "amorphous SiO₂/largely crystalline HfO₂ with an oxide layer of 50% Sn and 50% Te", "family": "dipole layers between amorphous silica and largely crystalline hafnia", "design": {"dopant": "Sn", "codopant": "Te", "share": 50}, "added_cations_1e14_per_cm2": {"Sn": 3.63, "Te": 3.63}, "method": "Learned potentials made this structure. NEP89 quenched the two films, and PET-MAD relaxed them, and then, with every mass set to 25 u, melted the middle of the stack at 5000 K, held it at 3200 K for 4.5 ps, cooled it to 1400 K in 9 ps and then to 100 K, and relaxed it. r²SCAN at 500 eV (PAW, Γ point, dipole correction) then relaxed it for up to 12 steps, towards 0.12 eV/Å. Atoms tagged 0 stayed where the potentials put them, and those tagged 2 moved as one body. The undoped stacks' and crystalline oxides' values were calculated beforehand in the DFT code, with the same PAW files. A threshold shift is the vacuum step of a blank, which is the same stack with a layer of HfO₂, less this stack's.", "check_against_measurements": "This method missed its check: for six elements, differences between mean shifts were 0.32 V off, where 0.25 was allowed and predicting no change gives 0.44. That supports a large change's direction, and not its size. The other quantities are unchecked. No measured shift was compared for Sn. No measured shift was compared for Te.", "limits": "There is no silicon channel, gate metal or fixed charge, and the layer was put at the interface by hand. The potentials have no explicit long-range electrostatics. PET-MAD's energies favour large dipoles more than r²SCAN's do, so it probably exaggerates differences between layers. The slab's free faces can set its gap. The melt's height is fixed by an assumed volume for each oxide, which the added thickness mostly repeats.", "note": "This is one small glass. Its step scatters from glass to glass by 0.6 to 1.2 V, depending on the layer, so only the mean of many is a prediction. A state's shares are as the DFT code divides it among the atoms, and another division would give other shares.", "zero_of_the_shifts": "The blank only adds HfO₂ to HfO₂, which should shift nothing, yet its vacuum step lies 0.26 ± 0.05 V from that of the stack with no layer, for an unknown cause. So the zero of these shifts is unsure by about that much, and those from the blank were mostly more negative than the measured ones.", "threshold_shift_of_all_cells_V": {"mean": -0.39, "standard_error": 0.078, "cells": 126, "mean_from_the_stack_with_no_layer": -0.134}, "r2SCAN": {"vacuum_step_hafnia_less_silica_eV": -1.496, "slab_gap_eV": 3.497, "highest_filled_state_shares": {"O": 0.95, "Si": 0.02, "Hf": 0.01, "Te": 0.01, "Sn": 0.01}, "lowest_empty_state_shares": {"O": 0.55, "Si": 0.02, "Hf": 0.08, "Te": 0.08, "Sn": 0.28}, "threshold_shift_V": 0.127, "largest_force_left_eV_per_angstrom": 0.109, "dopants": {"Sn": {"effective_coordination_number": 4.43, "oxygen_bond_angstrom": 1.995, "share_of_its_oxygens_on_Si": 0.56, "share_of_its_oxygens_on_Hf": 0.33}, "Te": {"effective_coordination_number": 3.38, "oxygen_bond_angstrom": 1.946, "share_of_its_oxygens_on_Si": 0.31, "share_of_its_oxygens_on_Hf": 0.54}}, "Si_O_Si_bridges": 39, "oxygens_on_one_Si": 18, "O_O_bonds": 0}, "structure_from_the_learned_potentials": {"cell_angstrom": [10.5, 10.5, 30.0], "elements": "O O Si O O O O Si Si O O Si O O O Si O O Si Si Si O O Si O O O Si O O Si Si O O O O O Si Si O O O Si Si O O Si O O Si O O O O O O O O O Si O Si Si O O O O Si Si O O Si Hf O O O Hf Hf O O O Hf O Hf O Hf Hf O O Hf Hf O O O O Hf O O O O Hf Hf O Hf Hf O O O O O O O O O Hf Hf Hf Hf O O O O O Hf O O Hf O O O O Hf O O O Hf Hf O O O Hf O O O Te Te O Te O O O O O Te O O O O Sn O Sn O O O Sn Sn O O", "tags": "100010111010110001101101111100110011101101010001000101011110010100001000112212121111212222222122211212122112112211121222122111111112122211221221111111111111111111111111", "positions_angstrom": [[9.643, 2.923, 10.834], [0.514, 7.755, 8.204], [7.578, 5.099, 6.243], [5.448, 2.96, 7.597], [9.65, 0.355, 11.365], [6.96, 9.418, 6.025], [9.395, 8.27, 11.1], [8.746, 3.46, 15.426], [3.356, 0.11, 9.701], [1.35, 4.02, 5.658], [8.596, 9.457, 13.274], [0.034, 3.964, 6.643], [1.106, 1.801, 9.997], [9.966, 0.095, 15.799], [3.249, 5.728, 5.888], [6.077, 6.374, 8.496], [7.47, 6.648, 5.669], [9.695, 6.111, 9.718], [10.01, 1.408, 10.224], [3.808, 7.034, 6.653], [5.536, 2.954, 11.193], [6.638, 4.09, 11.434], [5.039, 7.69, 5.824], [5.77, 9.446, 15.672], [0.382, 6.229, 11.999], [5.615, 8.123, 14.817], [6.234, 1.64, 10.561], [6.662, 5.702, 11.544], [6.71, 7.757, 7.929], [0.316, 5.029, 7.834], [6.244, 0.147, 9.932], [2.378, 9.501, 12.241], [4.504, 6.445, 8.027], [2.979, 3.756, 7.73], [7.282, 9.794, 10.847], [2.707, 0.208, 11.194], [8.853, 5.056, 15.92], [4.164, 3.02, 8.554], [9.503, 6.672, 11.217], [5.834, 0.389, 14.936], [4.05, 3.232, 5.406], [1.846, 6.123, 9.83], [5.555, 2.891, 5.99], [8.671, 9.59, 11.66], [9.461, 0.794, 8.836], [3.743, 1.508, 8.962], [9.966, 0.881, 7.307], [4.81, 9.896, 9.948], [0.534, 10.145, 6.994], [2.902, 4.169, 6.138], [2.411, 9.718, 8.734], [6.215, 6.302, 10.089], [6.595, 4.036, 5.478], [4.949, 2.504, 12.651], [0.008, 2.388, 7.03], [3.748, 9.046, 12.937], [1.247, 9.86, 13.367], [3.078, 6.179, 12.248], [1.798, 8.31, 11.289], [0.559, 6.25, 8.845], [9.084, 4.483, 6.077], [3.936, 0.258, 17.576], [1.488, 8.949, 7.648], [4.495, 3.602, 10.061], [8.576, 0.774, 6.497], [6.12, 1.372, 5.815], [6.996, 5.216, 7.778], [7.029, 0.372, 6.751], [1.86, 6.705, 11.392], [2.605, 8.134, 6.762], [6.599, 0.377, 8.376], [6.583, 7.89, 6.305], [9.863, 1.217, 17.482], [8.106, 7.514, 18.813], [6.389, 5.508, 24.586], [1.47, 0.26, 22.78], [1.621, 5.464, 19.155], [2.581, 9.007, 23.062], [5.326, 2.002, 20.652], [9.247, 3.759, 22.582], [0.902, 2.246, 16.857], [9.209, 7.372, 20.468], [3.554, 1.526, 16.727], [9.111, 3.694, 20.456], [3.946, 2.01, 24.55], [6.716, 2.065, 19.22], [10.494, 0.257, 24.167], [4.0, 0.261, 22.586], [9.195, 2.01, 24.542], [2.584, 2.01, 23.071], [7.831, 5.508, 23.058], [9.194, 5.513, 24.538], [6.39, 9.003, 24.587], [7.9, 0.392, 18.855], [1.138, 2.008, 24.594], [5.245, 0.254, 24.171], [3.997, 3.757, 22.587], [5.21, 3.464, 18.505], [0.324, 7.091, 19.309], [6.716, 3.756, 22.779], [4.253, 7.378, 20.427], [5.244, 7.255, 24.165], [0.057, 9.079, 20.832], [5.245, 3.756, 24.172], [7.832, 2.007, 23.064], [5.25, 5.445, 20.118], [2.858, 5.493, 20.894], [1.467, 3.758, 22.781], [2.889, 7.259, 18.917], [5.252, 0.518, 18.537], [9.244, 7.257, 22.575], [6.717, 0.256, 22.777], [0.278, 4.605, 20.158], [10.171, 3.226, 14.639], [3.636, 3.546, 16.81], [10.492, 3.758, 24.17], [4.073, 0.29, 20.498], [2.581, 5.51, 23.065], [1.136, 5.51, 24.588], [9.248, 0.262, 22.58], [8.296, 5.585, 20.976], [3.995, 7.255, 22.581], [6.389, 2.004, 24.591], [1.363, 8.885, 19.22], [7.977, 1.927, 20.975], [2.889, 10.37, 18.768], [9.365, 0.218, 20.404], [1.444, 2.616, 12.726], [10.396, 10.122, 18.629], [1.031, 5.578, 17.086], [5.259, 3.464, 15.733], [10.492, 7.257, 24.162], [7.997, 9.092, 20.846], [1.464, 7.258, 22.77], [3.947, 9.006, 24.537], [7.831, 9.007, 23.056], [3.96, 3.608, 20.389], [2.824, 8.987, 20.909], [6.715, 7.257, 22.769], [1.138, 9.005, 24.587], [6.845, 9.011, 18.853], [9.196, 9.008, 24.532], [3.945, 5.51, 24.542], [5.444, 7.436, 18.619], [9.942, 6.521, 16.616], [5.941, 5.468, 18.302], [10.272, 7.332, 14.912], [1.042, 3.403, 11.133], [7.692, 3.774, 19.073], [7.661, 3.144, 14.272], [2.434, 3.668, 15.215], [5.343, 9.132, 20.42], [2.743, 3.823, 18.751], [1.259, 2.235, 14.928], [4.248, 9.433, 16.612], [4.248, 5.611, 17.252], [2.833, 1.956, 20.934], [9.996, 1.997, 19.486], [4.309, 7.247, 13.514], [5.793, 6.258, 12.744], [3.186, 7.469, 16.808], [3.085, 6.821, 15.004], [1.503, 8.458, 17.144], [8.486, 2.49, 16.701], [5.908, 2.277, 14.361], [10.198, 9.275, 14.423], [6.846, 9.284, 16.856], [8.209, 6.054, 11.896]]}, "structure_after_r2SCAN": {"cell_angstrom": [10.5, 10.5, 30.0], "elements": "O O Si O O O O Si Si O O Si O O O Si O O Si Si Si O O Si O O O Si O O Si Si O O O O O Si Si O O O Si Si O O Si O O Si O O O O O O O O O Si O Si Si O O O O Si Si O O Si Hf O O O Hf Hf O O O Hf O Hf O Hf Hf O O Hf Hf O O O O Hf O O O O Hf Hf O Hf Hf O O O O O O O O O Hf Hf Hf Hf O O O O O Hf O O Hf O O O O Hf O O O Hf Hf O O O Hf O O O Te Te O Te O O O O O Te O O O O Sn O Sn O O O Sn Sn O O", "tags": "100010111010110001101101111100110011101101010001000101011110010100001000112212121111212222222122211212122112112211121222122111111112122211221221111111111111111111111111", "positions_angstrom": [[9.521, 2.889, 10.748], [0.514, 7.755, 8.204], [7.578, 5.099, 6.243], [5.448, 2.96, 7.597], [9.811, 0.302, 11.324], [6.96, 9.418, 6.025], [9.318, 8.251, 11.243], [8.535, 3.723, 15.154], [3.368, 0.111, 9.686], [1.35, 4.02, 5.658], [8.663, 9.723, 13.327], [0.034, 3.964, 6.643], [1.075, 1.918, 9.895], [10.011, 0.558, 15.632], [3.249, 5.728, 5.888], [6.077, 6.374, 8.496], [7.47, 6.648, 5.669], [9.712, 6.133, 9.747], [10.029, 1.393, 10.198], [3.808, 7.034, 6.653], [5.448, 2.993, 11.173], [6.598, 4.078, 11.403], [5.039, 7.69, 5.824], [5.39, 9.573, 15.514], [0.413, 6.196, 11.977], [5.475, 8.218, 14.697], [6.132, 1.66, 10.572], [6.667, 5.68, 11.541], [6.71, 7.757, 7.929], [0.316, 5.029, 7.834], [6.243, 0.176, 9.942], [2.366, 9.565, 12.201], [4.504, 6.445, 8.027], [2.979, 3.756, 7.73], [7.341, 9.907, 10.867], [2.642, 0.263, 11.133], [8.66, 5.309, 15.622], [4.164, 3.02, 8.554], [9.499, 6.665, 11.268], [5.475, 0.532, 14.801], [4.05, 3.232, 5.406], [1.86, 6.171, 9.8], [5.555, 2.891, 5.99], [8.706, 9.662, 11.718], [9.461, 0.794, 8.836], [3.743, 1.508, 8.962], [9.966, 0.881, 7.307], [4.817, 9.896, 9.952], [0.534, 10.145, 6.994], [2.902, 4.169, 6.138], [2.411, 9.718, 8.734], [6.239, 6.312, 10.09], [6.595, 4.036, 5.478], [4.74, 2.63, 12.589], [0.008, 2.388, 7.03], [3.797, 9.101, 12.738], [1.352, 9.985, 13.407], [3.147, 6.219, 12.09], [1.699, 8.354, 11.326], [0.559, 6.25, 8.845], [9.084, 4.483, 6.077], [3.45, 0.325, 17.252], [1.488, 8.949, 7.648], [4.446, 3.654, 10.029], [8.576, 0.774, 6.497], [6.12, 1.372, 5.815], [6.996, 5.216, 7.778], [7.029, 0.372, 6.751], [1.859, 6.753, 11.36], [2.605, 8.134, 6.762], [6.599, 0.377, 8.376], [6.583, 7.89, 6.305], [9.866, 1.708, 17.283], [7.603, 7.633, 18.536], [5.758, 5.656, 24.294], [0.839, 0.408, 22.488], [1.07, 5.677, 18.905], [1.95, 9.155, 22.77], [4.708, 2.111, 20.449], [8.616, 3.906, 22.29], [0.846, 2.796, 16.548], [8.679, 7.448, 20.161], [3.125, 1.595, 16.388], [8.466, 3.893, 20.163], [3.316, 2.158, 24.259], [6.094, 2.147, 19.01], [9.863, 0.404, 23.876], [3.369, 0.408, 22.294], [8.564, 2.157, 24.25], [1.953, 2.157, 22.779], [7.2, 5.655, 22.767], [8.563, 5.66, 24.246], [5.759, 9.151, 24.295], [7.278, 0.501, 18.73], [0.507, 2.156, 24.302], [4.614, 0.402, 23.879], [3.366, 3.905, 22.295], [4.547, 3.568, 18.341], [-0.209, 7.33, 18.896], [6.085, 3.903, 22.488], [3.664, 7.535, 20.146], [4.613, 7.402, 23.873], [-0.535, 9.229, 20.491], [4.614, 3.904, 23.88], [7.202, 2.154, 22.772], [4.61, 5.558, 19.88], [2.21, 5.696, 20.607], [0.836, 3.906, 22.489], [2.322, 7.51, 18.572], [4.679, 0.632, 18.309], [8.613, 7.404, 22.283], [6.086, 0.404, 22.485], [-0.489, 5.012, 19.765], [9.897, 3.486, 14.255], [2.999, 3.611, 16.621], [9.861, 3.905, 23.878], [3.456, 0.426, 20.207], [1.95, 5.657, 22.773], [0.505, 5.658, 24.296], [8.618, 0.409, 22.288], [7.592, 5.735, 20.689], [3.364, 7.403, 22.289], [5.758, 2.152, 24.299], [0.769, 9.104, 18.92], [7.393, 2.103, 20.696], [2.325, 10.499, 18.4], [8.785, 0.402, 20.101], [1.345, 2.893, 12.46], [9.926, 10.462, 18.355], [0.814, 5.936, 16.743], [4.834, 3.563, 15.756], [9.861, 7.405, 23.87], [7.442, 9.164, 20.587], [0.833, 7.406, 22.478], [3.316, 9.153, 24.245], [7.2, 9.154, 22.765], [3.35, 3.728, 20.137], [2.193, 9.15, 20.601], [6.084, 7.405, 22.477], [0.508, 9.152, 24.295], [6.308, 9.102, 18.686], [8.565, 9.156, 24.24], [3.314, 5.658, 24.25], [4.924, 7.519, 18.437], [9.636, 6.837, 16.28], [5.323, 5.553, 18.065], [10.002, 7.526, 14.565], [0.834, 3.58, 10.852], [7.075, 3.843, 18.756], [7.297, 3.355, 14.2], [2.253, 3.917, 14.762], [4.733, 9.271, 20.204], [2.085, 3.973, 18.551], [1.021, 2.537, 14.475], [3.808, 9.499, 16.336], [3.628, 5.69, 17.065], [2.202, 2.074, 20.631], [9.524, 2.252, 19.304], [4.291, 7.306, 13.368], [5.814, 6.256, 12.75], [2.51, 7.461, 16.486], [2.809, 7.024, 14.667], [0.856, 8.644, 16.641], [8.444, 2.805, 16.487], [5.557, 2.458, 14.362], [10.283, 9.524, 14.49], [6.402, 9.478, 16.746], [8.231, 5.953, 11.898]]}, "run_times": ["melt and quench of 2 cells with the learned potential PET-MAD, 64 runs (168 atoms): 2,907 to 5,144 s each on 4 vCPUs (AMD EPYC).", "r²SCAN relaxation, 128 runs (168 atoms): 144 to 926 s each on 16 vCPUs (AMD EPYC, Intel Xeon).", "HSE06 single point, 4 runs (168 atoms): 432 to 620 s each on 16 vCPUs (AMD EPYC)."]}